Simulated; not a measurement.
{"material": "amorphous Y₂O₃ on InGaP₂", "family": "amorphous insulators on silicon, germanium and other cubic channels", "design": {"channel": "InGaP2", "host": "Y", "guest": null, "share": 0.3, "nitrogen": 0}, "what": "one periodic stack of amorphous Y₂O₃ and InGaP₂(001), with two interfaces", "formula": "Ga24In24Y50O87P40", "method": "A stack is periodic, with two abrupt interfaces on InGaP₂(001), and has no native oxide, interlayer, hydrogen or fixed charge. Both of the channel's faces end in Ga and In. The insulator has just enough extra anions to take the electrons of the faces' cut bonds. The channel is an unstrained, ordered cell of eight atoms, and not a random alloy. The insulator was melted and quenched between the faces by the learned potential PET-MAD, with every mass set to 25 u, under restraints that keep the channel whole, its back bonds free of anions, the anions apart and the film unpolarised. Then r²SCAN relaxed it for up to about eight steps at one k-point, with the channel's inner planes held, and lined up the two sides by the potentials at their atoms. The insulator's edges are medians over 6 cells of the glass alone, which PET-MAD quenched and r²SCAN relaxed. They are from PBE0 with 1/ε∞ of exact exchange, in one snapshot of PET-MAD's zero-point and 300 K vibrations. The channel's edges are HSE06's at r²SCAN's lattice, with the valence edge raised as spin–orbit coupling raises r²SCAN's. The code is our DFT code, but for the channel's lattice and spin–orbit shift and the glass's ε∞, which are VASP's.", "check_against_measurements": {"summary": "This method failed its check, against internal photoemission from one group on 12 channels and photoemission from seven groups on silicon. Between channels, a change in the insulator's conduction edge over the channel's valence edge was 0.68 eV off (root mean square), where 0.5 was allowed and predicting no change gives 0.70. A change of insulator was 0.69 eV off for electrons, against 0.64, and 0.87 for holes, against 0.92. Without silica, both were about twice as far off as predicting no change. Against internal photoemission, the conduction edges of insulators other than silica lay 0.5 eV too low on silicon, on average, and 0.5 eV too high on germanium. Barriers for holes were 0.7 eV too high on average, and Al₂O₃'s and HfO₂'s on silicon 0.9 to 2.3 eV too high. Nine of the alloy channels weren't compared, SiGe among them. The channel's gap, which the barrier for electrons subtracts, is unchecked, as are the density, the permittivity and the bonds.", "properties": {}}, "caveats": ["The potential feels no long-range field, and it sets where the ions near the interface end up, and so the interface's dipole. Melting eight pairs again in r²SCAN moved their mean barriers by up to 0.7 eV, and the standard errors leave that out.", "A stack has a gap if r²SCAN gives it over 0.3 eV at its one k-point. The others are averaged in, and the mean is unsound if they are the majority.", "By our own rule, a cell is partly crystallised if its cations' strongest Bragg peak is over half a perfect crystal's. Glassy ones have 0.15 to 0.4 of it, and some lie between.", "The hybrid's gaps of these glasses can miss those of real films by about 2 eV either way. Silica's is 9.9 eV against a measured 8.9 (Afanas'ev and Stesmans, 2000)."], "this_stack": {"electron_barrier_ev": 1.424, "hole_barrier_ev": 2.298, "r2scan_gap_at_one_k_point_ev": 2.011}, "mean_of_all_stacks": {"electron_barrier_ev": 1.653, "hole_barrier_ev": 2.069, "percent_with_a_gap": 100.0}, "partly_crystallised": false, "strongest_bragg_peak_of_the_cations": 0.277, "mean_atom_of_the_channel_faces": {"bonds_to_insulator_anions": 2.188, "bonds_to_insulator_cations": 0.0, "bonds_along_the_face": 0.0, "share_with_under_four_bonds": 0.0}, "largest_force_left_ev_angstrom": 0.086, "quench_ps": 13.8, "structure_from_learned_potential": {"lattice_angstrom": [[11.355, 0.0, 0.0], [0.0, 11.355, 0.0], [0.0, 0.0, 32.18]], "sites_fractional": [["Ga", 0.0149, 0.0148, 0.4458], ["In", 0.2286, 0.2387, 0.4341], ["Ga", 0.0094, 0.5231, 0.4438], ["In", 0.211, 0.7757, 0.4598], ["Ga", 0.4865, 0.9826, 0.4302], ["In", 0.8035, 0.3022, 0.4355], ["Ga", 0.491, 0.5366, 0.4439], ["In", 0.7308, 0.7168, 0.4528], ["P", 0.1114, 0.3852, 0.3965], ["P", 0.3902, 0.1328, 0.3928], ["P", 0.104, 0.8744, 0.4], ["P", 0.3613, 0.6425, 0.4018], ["P", 0.6154, 0.3874, 0.4001], ["P", 0.8903, 0.1282, 0.3992], ["P", 0.6227, 0.8615, 0.3972], ["P", 0.8834, 0.6355, 0.4001], ["Ga", 0.0025, 0.2525, 0.3522], ["In", 0.2462, 0.9949, 0.354], ["Ga", 0.9978, 0.751, 0.3537], ["In", 0.2544, 0.5056, 0.3538], ["Ga", 0.5082, 0.2572, 0.3515], ["In", 0.7495, 0.9995, 0.3542], ["Ga", 0.4946, 0.7465, 0.3548], ["In", 0.7545, 0.5072, 0.3532], ["P", 0.1144, 0.125, 0.3087], ["P", 0.3856, 0.375, 0.3087], ["P", 0.1144, 0.625, 0.3087], ["P", 0.3856, 0.875, 0.3087], ["P", 0.6144, 0.125, 0.3087], ["P", 0.8856, 0.375, 0.3087], ["P", 0.6144, 0.625, 0.3087], ["P", 0.8856, 0.875, 0.3087], ["Ga", 0.0, 0.0, 0.2646], ["In", 0.25, 0.25, 0.2646], ["Ga", 0.0, 0.5, 0.2646], ["In", 0.25, 0.75, 0.2646], ["Ga", 0.5, 0.0, 0.2646], ["In", 0.75, 0.25, 0.2646], ["Ga", 0.5, 0.5, 0.2646], ["In", 0.75, 0.75, 0.2646], ["P", 0.1144, 0.375, 0.2205], ["P", 0.3856, 0.125, 0.2205], ["P", 0.1144, 0.875, 0.2205], ["P", 0.3856, 0.625, 0.2205], ["P", 0.6144, 0.375, 0.2205], ["P", 0.8856, 0.125, 0.2205], ["P", 0.6144, 0.875, 0.2205], ["P", 0.8856, 0.625, 0.2205], ["Ga", 0.0, 0.25, 0.1764], ["In", 0.25, 0.0, 0.1764], ["Ga", 0.0, 0.75, 0.1764], ["In", 0.25, 0.5, 0.1764], ["Ga", 0.5, 0.25, 0.1764], ["In", 0.75, 0.0, 0.1764], ["Ga", 0.5, 0.75, 0.1764], ["In", 0.75, 0.5, 0.1764], ["P", 0.1144, 0.125, 0.1323], ["P", 0.3856, 0.375, 0.1323], ["P", 0.1144, 0.625, 0.1323], ["P", 0.3856, 0.875, 0.1323], ["P", 0.6144, 0.125, 0.1323], ["P", 0.8856, 0.375, 0.1323], ["P", 0.6144, 0.625, 0.1323], ["P", 0.8856, 0.875, 0.1323], ["Ga", 0.0045, 0.0009, 0.0862], ["In", 0.2519, 0.2491, 0.0867], ["Ga", 0.9971, 0.4974, 0.0871], ["In", 0.2505, 0.7484, 0.0895], ["Ga", 0.5122, 0.9916, 0.0904], ["In", 0.7521, 0.2504, 0.0844], ["Ga", 0.4979, 0.4962, 0.0876], ["In", 0.7515, 0.7507, 0.0873], ["P", 0.12, 0.3811, 0.0416], ["P", 0.3961, 0.1107, 0.0476], ["P", 0.1184, 0.8682, 0.0428], ["P", 0.3863, 0.6271, 0.0442], ["P", 0.6049, 0.3734, 0.0392], ["P", 0.9016, 0.1333, 0.0397], ["P", 0.6334, 0.8892, 0.0422], ["P", 0.8758, 0.6166, 0.0418], ["Ga", 0.9991, 0.277, 0.9935], ["In", 0.2915, 0.9612, 0.0051], ["Ga", 0.9958, 0.7425, 0.0005], ["In", 0.2299, 0.532, 0.9986], ["Ga", 0.5263, 0.1987, 0.0011], ["In", 0.7865, 0.0031, 0.9911], ["Ga", 0.5101, 0.7587, 0.0063], ["In", 0.7125, 0.5308, 0.9951], ["Y", 0.569, 0.2926, 0.826], ["Y", 0.532, 0.2445, 0.4778], ["O", 0.7861, 0.6049, 0.5006], ["Y", 0.7605, 0.041, 0.5005], ["O", 0.4138, 0.9546, 0.5494], ["O", 0.7276, 0.2499, 0.4928], ["Y", 0.2755, 0.5087, 0.6347], ["Y", 0.549, 0.0725, 0.5754], ["O", 0.1838, 0.4424, 0.7477], ["O", 0.642, 0.8965, 0.9158], ["O", 0.1849, 0.7228, 0.7015], ["O", 0.394, 0.6976, 0.7562], ["O", 0.6432, 0.5476, 0.661], ["Y", 0.7064, 0.551, 0.8845], ["Y", 0.9837, 0.5114, 0.9202], ["O", 0.091, 0.6329, 0.9684], ["Y", 0.078, 0.2839, 0.5857], ["Y", 0.2893, 0.5478, 0.8893], ["O", 0.6527, 0.1357, 0.9716], ["O", 0.8109, 0.8776, 0.8404], ["O", 0.5335, 0.7404, 0.8341], ["Y", 0.834, 0.8517, 0.9082], ["Y", 0.3607, 0.3703, 0.5386], ["O", 0.1292, 0.3733, 0.6431], ["O", 0.4064, 0.9313, 0.7818], ["O", 0.741, 0.0587, 0.5656], ["O", 0.1852, 0.437, 0.558], ["O", 0.8661, 0.1869, 0.8589], ["O", 0.9289, 0.1876, 0.7195], ["O", 0.1754, 0.9074, 0.6217], ["O", 0.0977, 0.9773, 0.7126], ["O", 0.061, 0.2303, 0.9414], ["O", 0.3439, 0.0156, 0.6854], ["O", 0.8986, 0.384, 0.9679], ["Y", 0.5585, 0.3585, 0.6479], ["O", 0.2243, 0.0432, 0.954], ["Y", 0.3593, 0.8308, 0.6029], ["O", 0.5585, 0.6676, 0.467], ["O", 0.614, 0.2622, 0.8928], ["O", 0.2048, 0.1004, 0.8723], ["Y", 0.8416, 0.6167, 0.7311], ["O", 0.1783, 0.2224, 0.7079], ["Y", 0.5058, 0.8215, 0.5066], ["O", 0.4917, 0.2284, 0.542], ["Y", 0.1662, 0.0758, 0.6609], ["O", 0.2914, 0.5772, 0.8205], ["O", 0.5751, 0.1757, 0.6293], ["Y", 0.2843, 0.0472, 0.5096], ["Y", 0.697, 0.8404, 0.6512], ["O", 0.4358, 0.2066, 0.9511], ["O", 0.1761, 0.6562, 0.6091], ["O", 0.4251, 0.4384, 0.5993], ["O", 0.9499, 0.5535, 0.6769], ["O", 0.9774, 0.6737, 0.7752], ["Y", 0.5351, 0.0512, 0.6811], ["O", 0.18, 0.1277, 0.5599], ["O", 0.9524, 0.0083, 0.7859], ["Y", 0.0913, 0.1388, 0.7629], ["Y", 0.7662, 0.0541, 0.8163], ["Y", 0.5579, 0.069, 0.9094], ["O", 0.3593, 0.3274, 0.8728], ["O", 0.762, 0.3241, 0.6584], ["Y", 0.3548, 0.3086, 0.73], ["O", 0.5956, 0.6673, 0.9686], ["O", 0.8569, 0.6564, 0.9052], ["Y", 0.4933, 0.3866, 0.9265], ["Y", 0.8823, 0.9828, 0.7175], ["O", 0.1503, 0.0907, 0.4592], ["Y", 0.0614, 0.9618, 0.5654], ["Y", 0.0409, 0.3727, 0.7055], ["Y", 0.5006, 0.6342, 0.6988], ["O", 0.4391, 0.7118, 0.5543], ["O", 0.9441, 0.9891, 0.4969], ["Y", 0.5115, 0.5654, 0.8009], ["O", 0.7134, 0.98, 0.7561], ["Y", 0.9889, 0.8393, 0.815], ["O", 0.4953, 0.5581, 0.8905], ["Y", 0.5881, 0.836, 0.7691], ["Y", 0.1697, 0.6306, 0.7605], ["Y", 0.7876, 0.2709, 0.9224], ["Y", 0.8109, 0.1641, 0.619], ["Y", 0.2768, 0.8783, 0.7284], ["O", 0.92, 0.4074, 0.47], ["O", 0.1782, 0.8621, 0.519], ["O", 0.866, 0.7996, 0.6892], ["O", 0.4361, 0.3869, 0.7867], ["Y", 0.4985, 0.7686, 0.9101], ["O", 0.5608, 0.0963, 0.8375], ["O", 0.8913, 0.3177, 0.581], ["O", 0.1038, 0.6175, 0.4783], ["O", 0.5667, 0.0487, 0.4767], ["Y", 0.0055, 0.0996, 0.8918], ["O", 0.1799, 0.824, 0.7914], ["Y", 0.8042, 0.4258, 0.5291], ["O", 0.4661, 0.4354, 0.4871], ["O", 0.0009, 0.1096, 0.6187], ["Y", 0.5502, 0.5986, 0.5924], ["O", 0.8934, 0.8455, 0.9748], ["O", 0.7044, 0.7192, 0.599], ["O", 0.2779, 0.1938, 0.786], ["O", 0.6776, 0.4559, 0.58], ["O", 0.7086, 0.8474, 0.5046], ["O", 0.7501, 0.0275, 0.6678], ["O", 0.3731, 0.9002, 0.4622], ["O", 0.8602, 0.4229, 0.7469], ["Y", 0.056, 0.7543, 0.6503], ["O", 0.4045, 0.8427, 0.9708], ["Y", 0.7535, 0.2714, 0.7246], ["Y", 0.2524, 0.2274, 0.9253], ["O", 0.1237, 0.4594, 0.877], ["Y", 0.8209, 0.4895, 0.6268], ["O", 0.971, 0.802, 0.5849], ["O", 0.4047, 0.4525, 0.6865], ["O", 0.3064, 0.439, 0.9492], ["O", 0.6772, 0.4413, 0.9401], ["O", 0.6439, 0.6464, 0.7537], ["O", 0.8521, 0.4209, 0.8808], ["Y", 0.3444, 0.775, 0.8227], ["Y", 0.2239, 0.9168, 0.906], ["Y", 0.8221, 0.7337, 0.5491], ["O", 0.5301, 0.9308, 0.6242], ["O", 0.3002, 0.7388, 0.8908], ["O", 0.0495, 0.2918, 0.8016], ["O", 0.8466, 0.0582, 0.9298], ["O", 0.541, 0.2409, 0.7097], ["O", 0.4183, 0.6735, 0.6395], ["O", 0.6636, 0.4646, 0.8261], ["O", 0.0355, 0.9043, 0.8817], ["Y", 0.3701, 0.0709, 0.8267], ["O", 0.3284, 0.2333, 0.4871], ["O", 0.9212, 0.5588, 0.5681], ["Y", 0.2236, 0.3698, 0.8176], ["Y", 0.8733, 0.3522, 0.8169], ["Y", 0.0972, 0.6102, 0.5504], ["O", 0.564, 0.8333, 0.7014], ["O", 0.7279, 0.2399, 0.7912], ["O", 0.4041, 0.949, 0.8815]]}, "structure_after_r2scan": {"lattice_angstrom": [[11.355, 0.0, 0.0], [0.0, 11.355, 0.0], [0.0, 0.0, 32.18]], "sites_fractional": [["Ga", 0.0139, 0.017, 0.4465], ["In", 0.2288, 0.2374, 0.434], ["Ga", 0.0095, 0.5233, 0.4447], ["In", 0.2099, 0.7779, 0.4605], ["Ga", 0.4852, 0.9826, 0.4309], ["In", 0.8027, 0.3033, 0.4363], ["Ga", 0.4926, 0.5343, 0.4442], ["In", 0.73, 0.7168, 0.4532], ["P", 0.1109, 0.3852, 0.397], ["P", 0.3896, 0.1323, 0.3925], ["P", 0.1023, 0.875, 0.4003], ["P", 0.3615, 0.6426, 0.4024], ["P", 0.6148, 0.3876, 0.4002], ["P", 0.8896, 0.1304, 0.3991], ["P", 0.6216, 0.8611, 0.3975], ["P", 0.884, 0.6367, 0.4006], ["Ga", 0.0027, 0.2527, 0.3525], ["In", 0.2455, 0.9942, 0.3545], ["Ga", 0.998, 0.751, 0.3537], ["In", 0.2546, 0.5058, 0.3541], ["Ga", 0.5083, 0.2573, 0.3518], ["In", 0.7489, 0.9991, 0.3547], ["Ga", 0.4943, 0.7461, 0.355], ["In", 0.7548, 0.5075, 0.3538], ["P", 0.1144, 0.125, 0.3087], ["P", 0.3856, 0.375, 0.3087], ["P", 0.1144, 0.625, 0.3087], ["P", 0.3856, 0.875, 0.3087], ["P", 0.6144, 0.125, 0.3087], ["P", 0.8856, 0.375, 0.3087], ["P", 0.6144, 0.625, 0.3087], ["P", 0.8856, 0.875, 0.3087], ["Ga", 0.0, 0.0, 0.2646], ["In", 0.25, 0.25, 0.2646], ["Ga", 0.0, 0.5, 0.2646], ["In", 0.25, 0.75, 0.2646], ["Ga", 0.5, 0.0, 0.2646], ["In", 0.75, 0.25, 0.2646], ["Ga", 0.5, 0.5, 0.2646], ["In", 0.75, 0.75, 0.2646], ["P", 0.1144, 0.375, 0.2205], ["P", 0.3856, 0.125, 0.2205], ["P", 0.1144, 0.875, 0.2205], ["P", 0.3856, 0.625, 0.2205], ["P", 0.6144, 0.375, 0.2205], ["P", 0.8856, 0.125, 0.2205], ["P", 0.6144, 0.875, 0.2205], ["P", 0.8856, 0.625, 0.2205], ["Ga", 0.0, 0.25, 0.1764], ["In", 0.25, 0.0, 0.1764], ["Ga", 0.0, 0.75, 0.1764], ["In", 0.25, 0.5, 0.1764], ["Ga", 0.5, 0.25, 0.1764], ["In", 0.75, 0.0, 0.1764], ["Ga", 0.5, 0.75, 0.1764], ["In", 0.75, 0.5, 0.1764], ["P", 0.1144, 0.125, 0.1323], ["P", 0.3856, 0.375, 0.1323], ["P", 0.1144, 0.625, 0.1323], ["P", 0.3856, 0.875, 0.1323], ["P", 0.6144, 0.125, 0.1323], ["P", 0.8856, 0.375, 0.1323], ["P", 0.6144, 0.625, 0.1323], ["P", 0.8856, 0.875, 0.1323], ["Ga", 0.0044, 0.0006, 0.086], ["In", 0.2518, 0.2489, 0.087], ["Ga", 0.9967, 0.4975, 0.087], ["In", 0.2511, 0.7476, 0.0891], ["Ga", 0.5116, 0.9919, 0.0901], ["In", 0.7518, 0.2501, 0.0845], ["Ga", 0.4981, 0.4955, 0.0873], ["In", 0.7515, 0.7504, 0.087], ["P", 0.119, 0.3803, 0.0418], ["P", 0.3949, 0.111, 0.0476], ["P", 0.1175, 0.8667, 0.0425], ["P", 0.3867, 0.626, 0.0436], ["P", 0.6048, 0.3722, 0.0393], ["P", 0.9005, 0.1328, 0.0396], ["P", 0.6321, 0.8886, 0.0417], ["P", 0.8751, 0.6151, 0.0416], ["Ga", 0.9961, 0.2779, 0.9938], ["In", 0.291, 0.9605, 0.005], ["Ga", 0.9949, 0.7399, 0.0002], ["In", 0.2284, 0.5305, 0.9985], ["Ga", 0.5248, 0.1997, 0.0009], ["In", 0.784, 0.002, 0.9908], ["Ga", 0.51, 0.7573, 0.0051], ["In", 0.7127, 0.5282, 0.9945], ["Y", 0.5681, 0.29, 0.8255], ["Y", 0.5318, 0.2442, 0.4786], ["O", 0.7866, 0.6047, 0.5011], ["Y", 0.7596, 0.041, 0.5012], ["O", 0.4125, 0.9521, 0.5502], ["O", 0.728, 0.2493, 0.4932], ["Y", 0.2746, 0.5063, 0.6347], ["Y", 0.5472, 0.0707, 0.5762], ["O", 0.1833, 0.4421, 0.7482], ["O", 0.6407, 0.8965, 0.9162], ["O", 0.1835, 0.7225, 0.7015], ["O", 0.3903, 0.6972, 0.7567], ["O", 0.6415, 0.5467, 0.6615], ["Y", 0.7049, 0.548, 0.885], ["Y", 0.9822, 0.5077, 0.9204], ["O", 0.0893, 0.63, 0.968], ["Y", 0.0769, 0.2833, 0.586], ["Y", 0.286, 0.5494, 0.8896], ["O", 0.6507, 0.1366, 0.9715], ["O", 0.8106, 0.8764, 0.8411], ["O", 0.5294, 0.7411, 0.8343], ["Y", 0.8331, 0.849, 0.9087], ["Y", 0.3592, 0.3691, 0.5387], ["O", 0.1291, 0.3695, 0.6437], ["O", 0.4025, 0.9308, 0.7822], ["O", 0.7391, 0.0592, 0.5663], ["O", 0.1842, 0.437, 0.5594], ["O", 0.8654, 0.1848, 0.8595], ["O", 0.9269, 0.1842, 0.7196], ["O", 0.1732, 0.907, 0.6223], ["O", 0.0956, 0.9763, 0.7127], ["O", 0.0576, 0.2329, 0.9413], ["O", 0.3413, 0.0179, 0.6863], ["O", 0.8941, 0.384, 0.9685], ["Y", 0.5566, 0.3573, 0.649], ["O", 0.2225, 0.0441, 0.9543], ["Y", 0.3568, 0.8281, 0.6032], ["O", 0.5579, 0.6664, 0.4672], ["O", 0.6124, 0.2596, 0.8923], ["O", 0.2013, 0.098, 0.8727], ["Y", 0.8397, 0.6145, 0.7311], ["O", 0.176, 0.2212, 0.7088], ["Y", 0.5055, 0.8194, 0.5072], ["O", 0.4885, 0.2255, 0.5425], ["Y", 0.1639, 0.076, 0.6613], ["O", 0.2905, 0.5763, 0.8208], ["O", 0.5711, 0.1747, 0.63], ["Y", 0.2851, 0.0471, 0.5103], ["Y", 0.6939, 0.8392, 0.6521], ["O", 0.4328, 0.2064, 0.9514], ["O", 0.1771, 0.6564, 0.6094], ["O", 0.4246, 0.4359, 0.5998], ["O", 0.9488, 0.5501, 0.6776], ["O", 0.9747, 0.6727, 0.7751], ["Y", 0.5329, 0.0501, 0.6818], ["O", 0.1805, 0.1279, 0.5606], ["O", 0.9514, 0.0059, 0.7864], ["Y", 0.0904, 0.1362, 0.7635], ["Y", 0.7657, 0.0518, 0.8167], ["Y", 0.5553, 0.0678, 0.9094], ["O", 0.3575, 0.3231, 0.8727], ["O", 0.7591, 0.322, 0.659], ["Y", 0.353, 0.3067, 0.7305], ["O", 0.5952, 0.6662, 0.9674], ["O", 0.8548, 0.6535, 0.9058], ["Y", 0.49, 0.3847, 0.9257], ["Y", 0.8812, 0.9801, 0.718], ["O", 0.1497, 0.0914, 0.46], ["Y", 0.061, 0.9621, 0.5658], ["Y", 0.0403, 0.3706, 0.7065], ["Y", 0.498, 0.6323, 0.6995], ["O", 0.4376, 0.7095, 0.5547], ["O", 0.9432, 0.9911, 0.4976], ["Y", 0.5081, 0.5642, 0.8019], ["O", 0.7134, 0.976, 0.7568], ["Y", 0.9875, 0.8368, 0.8156], ["O", 0.4913, 0.5566, 0.8901], ["Y", 0.5849, 0.8345, 0.7699], ["Y", 0.1681, 0.6303, 0.7603], ["Y", 0.785, 0.2676, 0.9229], ["Y", 0.8097, 0.1625, 0.6198], ["Y", 0.2744, 0.8784, 0.7285], ["O", 0.92, 0.4069, 0.4706], ["O", 0.1781, 0.8662, 0.5189], ["O", 0.8645, 0.7979, 0.6889], ["O", 0.4339, 0.3856, 0.787], ["Y", 0.4968, 0.7688, 0.9092], ["O", 0.5594, 0.0936, 0.8374], ["O", 0.8898, 0.3181, 0.5824], ["O", 0.1033, 0.6188, 0.4795], ["O", 0.567, 0.0486, 0.4769], ["Y", 0.0038, 0.0974, 0.8926], ["O", 0.1764, 0.822, 0.7911], ["Y", 0.8038, 0.4257, 0.5298], ["O", 0.4674, 0.4346, 0.4879], ["O", 0.9994, 0.1085, 0.6184], ["Y", 0.549, 0.5971, 0.5932], ["O", 0.8935, 0.8441, 0.975], ["O", 0.7013, 0.7203, 0.5992], ["O", 0.276, 0.1923, 0.7864], ["O", 0.6775, 0.4568, 0.5803], ["O", 0.7078, 0.8471, 0.5054], ["O", 0.7479, 0.0257, 0.6683], ["O", 0.3726, 0.8996, 0.463], ["O", 0.8589, 0.4211, 0.7474], ["Y", 0.0553, 0.7542, 0.6503], ["O", 0.4035, 0.8421, 0.9704], ["Y", 0.7533, 0.2695, 0.7251], ["Y", 0.2498, 0.2274, 0.9253], ["O", 0.1216, 0.4594, 0.8762], ["Y", 0.8203, 0.4863, 0.6272], ["O", 0.9734, 0.7987, 0.584], ["O", 0.4029, 0.4505, 0.6867], ["O", 0.3026, 0.4372, 0.9486], ["O", 0.6738, 0.4383, 0.94], ["O", 0.6402, 0.6449, 0.7542], ["O", 0.8503, 0.4186, 0.8813], ["Y", 0.3406, 0.7748, 0.8226], ["Y", 0.2218, 0.9168, 0.9065], ["Y", 0.8207, 0.7329, 0.5499], ["O", 0.5277, 0.9292, 0.625], ["O", 0.2984, 0.7397, 0.8906], ["O", 0.0485, 0.2906, 0.8011], ["O", 0.8442, 0.057, 0.9301], ["O", 0.54, 0.2398, 0.7106], ["O", 0.4175, 0.6719, 0.64], ["O", 0.6599, 0.4624, 0.8266], ["O", 0.0333, 0.9019, 0.8825], ["Y", 0.3679, 0.0705, 0.8272], ["O", 0.3279, 0.2345, 0.4871], ["O", 0.9195, 0.5577, 0.569], ["Y", 0.2229, 0.3693, 0.8176], ["Y", 0.8731, 0.3494, 0.8175], ["Y", 0.0952, 0.6099, 0.5513], ["O", 0.5605, 0.8329, 0.7022], ["O", 0.7285, 0.2372, 0.7916], ["O", 0.4025, 0.9499, 0.882]]}, "definitions": "The barrier for holes is the channel's valence edge less the insulator's, and that for electrons is the insulator's conduction edge less the channel's. By our own rule, the glass's valence edge passes over one filled level for every 20 anions, which in oxides usually puts it 0.2 to 0.7 eV under the highest, and with nitrogen can put it further. Its conduction edge passes over up to as many empty levels that are spread over fewer than ten atoms.", "run_times": ["r²SCAN and HSE06 on the channel's crystal in our DFT code (8 atoms): 85 s on 16 vCPUs (Intel Xeon).", "melt, quench and vibrations of the glass with PET-MAD, 6 runs (100 atoms): 794 to 1,457 s each on 4 vCPUs (AMD EPYC, Intel Xeon).", "r²SCAN relaxation of the glass in our DFT code, 6 runs (100 atoms): 71 to 793 s each on 16 vCPUs (AMD EPYC, Intel Xeon).", "levels of the glass in our DFT code, once with HSE06 and twice with dielectric-dependent PBE0, 6 runs (100 atoms): 268 to 374 s each on 16 vCPUs (AMD EPYC, Intel Xeon).", "melt and quench of the insulator on the channel with PET-MAD, 10 runs (225 atoms): 661 to 2,100 s each on 16 vCPUs (AMD EPYC, Intel Xeon).", "r²SCAN relaxation of the stack in our DFT code, 10 runs (225 atoms): 204 to 579 s each on 16 vCPUs (AMD EPYC, Intel Xeon)."]}